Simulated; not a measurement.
{"formula": "Ca2InGa7", "space_group": "P-4m2", "property": "orbital make-up of the electronic states", "method": {"name": "r²SCAN, with Löwdin's projections of the states", "program": "our DFT code", "known_error": "In our tests on 61 crystals, our DFT code and VASP agreed within 0.05 eV on a centre and 1 point on a share nine times in ten, but another choice of orbitals often changes a share by 10 to 60% of itself, and typically moves a centre by 0.1 eV, or by 0.3 for an early metal's d and 0.7 for a metal's p."}, "notes": ["Our DFT code projects the states on free atoms' orbitals, made orthogonal by Löwdin's method, and our own script averages over energy, so counts and shares are approximate.", "A shell's centre is the mean energy of the middle 80% of its filled states, over all its element's atoms, and its marks are the means around their 10% and 90% points. Its count includes its share of the bonds, so a formally empty shell has one too.", "Energies are from the Fermi level, and states are counted down to −17 eV. A shell may have gaps between its marks, so its centre is a mean and needn't be a level. Weight in a distant band can pull a mark far out, and the centre too.", "Densities of states are of both spins, and are converged to about 5%, except beside narrow peaks and in dips. Those at the Fermi level are averaged over about 0.1 eV, so beside a steep edge they take in its tail.", "The rest of the states lies in shells that aren't named, such as most elements' outer s, or in no orbital, as between the atoms. Most metals' empty p shells aren't projected on, so their neighbours' counts and shares take in part of that weight.", "The empty d shell of Ca is projected on for the shares, and not for the counts.", "The d shell of Ca is wide enough to take in part of the neighbours' states, so its weight at the Fermi level can be too high.", "These states are calculated without spin–orbit coupling, which would split In 5p."], "structure": {"cell": {"a": 4.4, "c": 10.777}, "sites": [["Ca", "2g", 0, 0.5, 0.2614], ["In", "1a", 0, 0, 0], ["Ga", "1b", 0.5, 0.5, 0], ["Ga", "1c", 0.5, 0.5, 0.5], ["Ga", "1d", 0, 0, 0.5], ["Ga", "2g", 0, 0.5, 0.6292], ["Ga", "2g", 0, 0.5, 0.8553]], "relaxed_in": "r²SCAN", "starting_structure": "a calculated one from the Alexandria database"}, "values": {"filled_shells": {"In 5s": {"electrons_per_atom": 1.0, "centre_eV": -6.21, "lower_mark_eV": -10.2, "upper_mark_eV": -1.7}, "In 5p": {"electrons_per_atom": 2.1, "centre_eV": -4.13, "lower_mark_eV": -9.0, "upper_mark_eV": -1.0}, "Ga 4s": {"electrons_per_atom": 1.1, "centre_eV": -6.85, "lower_mark_eV": -10.3, "upper_mark_eV": -2.3}, "Ga 4p": {"electrons_per_atom": 2.3, "centre_eV": -3.68, "lower_mark_eV": -8.5, "upper_mark_eV": -0.9}}, "states_at_the_fermi_level_per_eV_per_atom": 0.2, "mean_states_per_eV_per_atom_in_ranges_from_the_fermi_level": {"−1.5 to 0 eV": 0.28, "−0.3 to 0 eV": 0.19, "0 to 0.3 eV": 0.22, "0 to 1.5 eV": 0.39}, "shares_at_the_fermi_level_percent": {"Ga 4p": 56, "Ga 4s": 15, "Ca 3d": 14, "In 5p": 7, "In 5s": 4, "the rest": 4}, "states_at_the_fermi_level_per_eV_per_atom_of_its_element": {"Ca 3d": 0.13, "In 5s": 0.078, "In 5p": 0.13, "Ga 4s": 0.042, "Ga 4p": 0.16}}, "ground_state": {"method": "r²SCAN", "program": "our DFT code", "energy_above_hull_meV_per_atom": 22, "magnetic_order": "none"}, "notes_on_the_results": {"notes": ["Within 1.5 eV of the Fermi level the density of states, per eV and atom and averaged over about 0.1 eV, is highest (0.62) at +0.90 eV. Within 1.5 eV of the Fermi level it is lowest (0.15) at −0.05 eV."]}, "run_times": {"this_property": ["Our DFT code, r²SCAN single point with density of states, 2 runs (10 atoms, 256 k-points, 1,350-point k-mesh for the density of states): 30 to 41 s each on 16 vCPUs (AMD EPYC).", "Of these, the runs added for the analysis of the shells (methods run: r²SCAN) used 11 vCPU-minutes.", "Of these, the runs added for the analysis of the Fermi level (methods run: r²SCAN) used 8.0 vCPU-minutes.", "A calculation may also rest on runs that weren't added for it."]}}